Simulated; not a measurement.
{"series": "Wet etching by H₃PO₄, with 6 further water molecules: Si–OSiH₃, with OH or OSiH₃ on the centre", "what_changes": "the number of OSiH₃ groups on the centre", "about": "These values are gathered from the members' own records, and the series may have further members that aren't given here. A pair of members is compared in the methods that have both. The methods disagree on it if two put it in opposite orders, each by more than any stated margin, and it's otherwise too close to tell if one is within that margin. Signs are counted likewise. A percentage is null where the mean size is within the margin. Agreement between methods doesn't show that they're right.", "quantities": [{"quantity": "the free-energy barrier at 25 °C, in kJ/mol, as the largest rise from the separate reactants, their complex or an intermediate", "methods_and_checks": ["Each cluster is a free molecule, whose name gives the bond that breaks after a dash, or as atoms 1 and 2 of its SMILES, and one step's rate isn't a film's etch rate. The functionals' values are def2-TZVPD single points by PySCF 2.15.1, in SMD water unless another continuum is named, on B3LYP-D4's structures, which a learned potential proposed, and with B3LYP-D4's vibrations. Any CCSD(T) is Psi4 1.11's DLPNO, with MP2's correction to the basis limit and ωB97M-V's solvation. The separate reactants are the cluster alone, and the etchant with its waters, each at 1 mol/L but for water, which is pure. Every method's barrier is along the path whose top is the lowest found by ωB97M-V, though it may start from a minimum beside that path, and every method's highest free energy is on that same path, which needn't be the lowest by the other methods. These calculations missed their check against measurements. ωB97M-V's barriers are 13 kJ/mol (17%) off on average for molecules in water, and order 49 of 53 clearly different pairs rightly, but its differences are about as far off as the measured ones are large. Against films' etch rates it's 27 kJ/mol (30%) off for Si, Ge and their compounds, and 44 (54%) too low for metals' oxides. It orders only 24 of 35 clear pairs of films rightly, and wrongly makes nitride faster than silica in dilute HF, and Ge slower than Si in H₂O₂."], "members": [{"member": "Si(OH)₃–OSiH₃", "note": "Associative. Its record lists a doubt.", "ωB97M-V": 65.3, "PBE0-D3(BJ)": 72.2, "r²SCAN-D4": 67.4, "LC-ωPBE-D3(BJ)": 70.9, "ωB97M-V in C-PCM": 72.8}, {"member": "Si(OSiH₃)(OH)₂–OSiH₃", "note": "Associative.", "ωB97M-V": 71.6, "PBE0-D3(BJ)": 71.0, "r²SCAN-D4": 66.3, "LC-ωPBE-D3(BJ)": 72.4, "ωB97M-V in C-PCM": 80.5}], "agreement": {"margin": 4.0, "all methods": {"on_each_member's_sign": {"agree": 2, "disagree": 0}, "on_each_pair's_order": {"agree": 0, "disagree": 0, "too_close_to_tell": 1}}, "PBE0-D3(BJ) against ωB97M-V": {"on_each_member's_sign": {"agree": 2, "disagree": 0}, "on_each_pair's_order": {"agree": 0, "disagree": 0, "too_close_to_tell": 1}, "mean_difference": 3.15, "mean_absolute_difference_as_percent_of_the_mean_size": 5.5, "mean_absolute_difference_in_changes_between_members_as_percent_of_their_mean_size": 119.0}, "r²SCAN-D4 against ωB97M-V": {"on_each_member's_sign": {"agree": 2, "disagree": 0}, "on_each_pair's_order": {"agree": 0, "disagree": 0, "too_close_to_tell": 1}, "mean_difference": -1.6, "mean_absolute_difference_as_percent_of_the_mean_size": 5.4, "mean_absolute_difference_in_changes_between_members_as_percent_of_their_mean_size": 117.5}, "LC-ωPBE-D3(BJ) against ωB97M-V": {"on_each_member's_sign": {"agree": 2, "disagree": 0}, "on_each_pair's_order": {"agree": 0, "disagree": 0, "too_close_to_tell": 1}, "mean_difference": 3.2, "mean_absolute_difference_as_percent_of_the_mean_size": 4.7, "mean_absolute_difference_in_changes_between_members_as_percent_of_their_mean_size": 76.2}, "ωB97M-V in C-PCM against ωB97M-V": {"on_each_member's_sign": {"agree": 2, "disagree": 0}, "on_each_pair's_order": {"agree": 1, "disagree": 0}, "mean_difference": 8.2, "mean_absolute_difference_as_percent_of_the_mean_size": 12.0, "mean_absolute_difference_in_changes_between_members_as_percent_of_their_mean_size": 22.2}}}, {"quantity": "the path's highest free energy above the separate reactants at 25 °C, in kJ/mol", "methods_and_checks": ["Each cluster is a free molecule, whose name gives the bond that breaks after a dash, or as atoms 1 and 2 of its SMILES, and one step's rate isn't a film's etch rate. The functionals' values are def2-TZVPD single points by PySCF 2.15.1, in SMD water unless another continuum is named, on B3LYP-D4's structures, which a learned potential proposed, and with B3LYP-D4's vibrations. Any CCSD(T) is Psi4 1.11's DLPNO, with MP2's correction to the basis limit and ωB97M-V's solvation. The separate reactants are the cluster alone, and the etchant with its waters, each at 1 mol/L but for water, which is pure. Every method's barrier is along the path whose top is the lowest found by ωB97M-V, though it may start from a minimum beside that path, and every method's highest free energy is on that same path, which needn't be the lowest by the other methods. These calculations missed their check against measurements. ωB97M-V's barriers are 13 kJ/mol (17%) off on average for molecules in water, and order 49 of 53 clearly different pairs rightly, but its differences are about as far off as the measured ones are large. Against films' etch rates it's 27 kJ/mol (30%) off for Si, Ge and their compounds, and 44 (54%) too low for metals' oxides. It orders only 24 of 35 clear pairs of films rightly, and wrongly makes nitride faster than silica in dilute HF, and Ge slower than Si in H₂O₂."], "members": [{"member": "Si(OH)₃–OSiH₃", "ωB97M-V": 65.3, "PBE0-D3(BJ)": 72.2, "r²SCAN-D4": 67.4, "LC-ωPBE-D3(BJ)": 70.9, "ωB97M-V in C-PCM": 72.8}, {"member": "Si(OSiH₃)(OH)₂–OSiH₃", "ωB97M-V": 71.6, "PBE0-D3(BJ)": 71.0, "r²SCAN-D4": 66.3, "LC-ωPBE-D3(BJ)": 72.4, "ωB97M-V in C-PCM": 80.5}], "agreement": {"margin": 4.0, "all methods": {"on_each_member's_sign": {"agree": 2, "disagree": 0}, "on_each_pair's_order": {"agree": 0, "disagree": 0, "too_close_to_tell": 1}}, "PBE0-D3(BJ) against ωB97M-V": {"on_each_member's_sign": {"agree": 2, "disagree": 0}, "on_each_pair's_order": {"agree": 0, "disagree": 0, "too_close_to_tell": 1}, "mean_difference": 3.15, "mean_absolute_difference_as_percent_of_the_mean_size": 5.5, "mean_absolute_difference_in_changes_between_members_as_percent_of_their_mean_size": 119.0}, "r²SCAN-D4 against ωB97M-V": {"on_each_member's_sign": {"agree": 2, "disagree": 0}, "on_each_pair's_order": {"agree": 0, "disagree": 0, "too_close_to_tell": 1}, "mean_difference": -1.6, "mean_absolute_difference_as_percent_of_the_mean_size": 5.4, "mean_absolute_difference_in_changes_between_members_as_percent_of_their_mean_size": 117.5}, "LC-ωPBE-D3(BJ) against ωB97M-V": {"on_each_member's_sign": {"agree": 2, "disagree": 0}, "on_each_pair's_order": {"agree": 0, "disagree": 0, "too_close_to_tell": 1}, "mean_difference": 3.2, "mean_absolute_difference_as_percent_of_the_mean_size": 4.7, "mean_absolute_difference_in_changes_between_members_as_percent_of_their_mean_size": 76.2}, "ωB97M-V in C-PCM against ωB97M-V": {"on_each_member's_sign": {"agree": 2, "disagree": 0}, "on_each_pair's_order": {"agree": 1, "disagree": 0}, "mean_difference": 8.2, "mean_absolute_difference_as_percent_of_the_mean_size": 12.0, "mean_absolute_difference_in_changes_between_members_as_percent_of_their_mean_size": 22.2}}}, {"quantity": "the free energy of the whole reaction with the neutral reagent, between separate molecules with no explicit water at 25 °C, in kJ/mol", "methods_and_checks": ["Each cluster is a free molecule, whose name gives the bond that breaks after a dash, or as atoms 1 and 2 of its SMILES, and one step's rate isn't a film's etch rate. The functionals' values are def2-TZVPD single points by PySCF 2.15.1, in SMD water unless another continuum is named, on B3LYP-D4's structures, which a learned potential proposed, and with B3LYP-D4's vibrations. Any CCSD(T) is Psi4 1.11's DLPNO, with MP2's correction to the basis limit and ωB97M-V's solvation. The separate reactants are the cluster alone, and the etchant with its waters, each at 1 mol/L but for water, which is pure.", "Against eight measured equilibria, ωB97M-V's net reactions are 28 kJ/mol (109%) too favourable for the four in which HF replaces a borate's OH, and 6 (47%) off on average for the rest."], "members": [{"member": "Si(OH)₃–OSiH₃", "ωB97M-V": 12.1, "PBE0-D3(BJ)": 12.0, "r²SCAN-D4": 12.3, "LC-ωPBE-D3(BJ)": 12.2, "CCSD(T)": 12.9, "ωB97M-V in C-PCM": 11.0}, {"member": "Si(OSiH₃)(OH)₂–OSiH₃", "ωB97M-V": 14.0, "PBE0-D3(BJ)": 14.1, "r²SCAN-D4": 15.2, "LC-ωPBE-D3(BJ)": 12.8, "CCSD(T)": 15.6, "ωB97M-V in C-PCM": 17.2}], "agreement": {"margin": 4.0, "all methods": {"on_each_member's_sign": {"agree": 2, "disagree": 0}, "on_each_pair's_order": {"agree": 0, "disagree": 0, "too_close_to_tell": 1}}, "PBE0-D3(BJ) against ωB97M-V": {"on_each_member's_sign": {"agree": 2, "disagree": 0}, "on_each_pair's_order": {"agree": 0, "disagree": 0, "too_close_to_tell": 1}, "mean_difference": 0.0, "mean_absolute_difference_as_percent_of_the_mean_size": 0.8, "mean_absolute_difference_in_changes_between_members_as_percent_of_their_mean_size": null}, "r²SCAN-D4 against ωB97M-V": {"on_each_member's_sign": {"agree": 2, "disagree": 0}, "on_each_pair's_order": {"agree": 0, "disagree": 0, "too_close_to_tell": 1}, "mean_difference": 0.7, "mean_absolute_difference_as_percent_of_the_mean_size": 5.4, "mean_absolute_difference_in_changes_between_members_as_percent_of_their_mean_size": null}, "LC-ωPBE-D3(BJ) against ωB97M-V": {"on_each_member's_sign": {"agree": 2, "disagree": 0}, "on_each_pair's_order": {"agree": 0, "disagree": 0, "too_close_to_tell": 1}, "mean_difference": -0.55, "mean_absolute_difference_as_percent_of_the_mean_size": 5.0, "mean_absolute_difference_in_changes_between_members_as_percent_of_their_mean_size": null}, "CCSD(T) against ωB97M-V": {"on_each_member's_sign": {"agree": 2, "disagree": 0}, "on_each_pair's_order": {"agree": 0, "disagree": 0, "too_close_to_tell": 1}, "mean_difference": 1.2, "mean_absolute_difference_as_percent_of_the_mean_size": 9.2, "mean_absolute_difference_in_changes_between_members_as_percent_of_their_mean_size": null}, "ωB97M-V in C-PCM against ωB97M-V": {"on_each_member's_sign": {"agree": 2, "disagree": 0}, "on_each_pair's_order": {"agree": 0, "disagree": 0, "too_close_to_tell": 1}, "mean_difference": 1.05, "mean_absolute_difference_as_percent_of_the_mean_size": 16.5, "mean_absolute_difference_in_changes_between_members_as_percent_of_their_mean_size": null}}}]}